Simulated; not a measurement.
{"formula": "Sb2Te3", "space_group": "R-3m", "property": "the electronic and static permittivities, Born charges and optical vibrations at Γ", "method": {"name": "the dielectric response, starting from the crystal as relaxed in r²SCAN+D4", "program": "our DFT code", "run_in": "r²SCAN+D4", "as_run": ["Our DFT code calculated the response to a field by perturbation theory in r²SCAN, and the vibrations at Γ from displacements in r²SCAN+D4, for the relaxed crystal."], "by_quantity": ["birefringence: r²SCAN, of the electrons alone, at long wavelengths; in size", "electronic permittivity: r²SCAN", "refractive index: r²SCAN, of the electrons alone, at long wavelengths"], "in_general": "Perturbation theory gives the electronic permittivity and, except in most magnets, the Born charges. Where it can't take the ground state's functional, another stands in. Harmonic vibrations give the ions' part. Against measurements, r²SCAN's electronic permittivity was typically 5% off (HSE06's 2%), at worst 31% high or 66% low, and the top frequency 3%. Across 120 crystals, r²SCAN's static permittivity was typically 4% off below 20, and 21% above. Our DFT code gives the electrons' response and force constants. A repeat uses VASP. Our own scripts take slopes where runs give only forces or Berry phases, impose symmetry and sum rules, find the modes, and apply Gonze and Lee's formulas.", "caveats": ["In our tests r²SCAN's ε∞ was 7% above measurement in GaAs, but 29% in Cu₂O, whose band edge has d states."]}, "notes": ["Our DFT code calculated the response to a field by perturbation theory in r²SCAN, and the vibrations at Γ from displacements in r²SCAN+D4, for the relaxed crystal."], "caution": "Some of these results are doubtful; see the notes after them.", "values": {"electronic_permittivity": "36.01 (in r²SCAN)", "static_permittivity": 153.6, "refractive_index": "6.001 (in r²SCAN)", "birefringence": "1.694 (in r²SCAN)", "lowest_optical_vibration_at_Γ_in_cm⁻¹": 47, "highest_vibration_at_Γ_without_the_longitudinal_shift_in_cm⁻¹": 173, "highest_vibration_at_Γ_with_the_longitudinal_shift_in_cm⁻¹": 173}, "structure": {"cell": {"a": 4.287, "c": 31.203}, "sites": [["Sb", "6c", 0, 0, 0.3968], ["Te", "3a", 0, 0, 0], ["Te", "6c", 0, 0, 0.2157]], "relaxed_in": "r²SCAN+D4", "starting_structure": "a measured one from the Crystallography Open Database"}, "notes_on_the_results": {"notes": ["Electronic permittivity ε∞, with the ions held: 42.41 in the plane of a and b and 23.22 along c, with a mean of 36.01. Well below the gap and above the vibrations, the mean gives a refractive index of 6.001, and the birefringence is 1.694, with the lower index for a field along c. In r²SCAN, whose gaps are usually too narrow, the least direct gap is only 0.36 eV, so the index and the figures that follow from it may be too large. In our tests r²SCAN's ε∞ was 7% above measurement in GaAs, but 29% in Cu₂O, whose band edge has d states.", "Born charges in e, as means over directions: Sb +6.99 (principal values +2.91, +9.03 and +9.03), Te1 −5.73 (principal values −6.56, −6.56 and −4.06), Te2 −4.12 (principal values −5.74, −5.74 and −0.88).", "Static permittivity, with the ions free and the cell held: 217 in the plane of a and b and 27.7 along c, with a mean of 154. Of the 118 that the ions add to the mean, 116 comes from the vibration at 61 cm⁻¹ (kinetic energy 61% Sb and 39% Te). The polar vibrations' mean frequency, weighted by what each adds and taken over inverse squares, is 61 cm⁻¹.", "Optical vibrations at Γ, without the longitudinal shift, in cm⁻¹: 47 (×2), 61* (×2), 69, 103* (×2), 112*, 113 (×2), 156*, 173. Those marked * are infrared-active. The lowest one's kinetic energy is 58% Sb and 42% Te, and the highest one's 64% Sb and 36% Te. With the field that a long polar wave brings, the polar vibrations reach 164 cm⁻¹ at most, so the highest frequency is still the 173 of one that isn't polar."], "on_the_method": {"caveats": ["In r²SCAN, whose gaps are usually too narrow, the least direct gap is only 0.36 eV, so the index and the figures that follow from it may be too large."]}}, "run_times": {"this_calculation": ["Our DFT code, r²SCAN+D4 finite-difference Γ-point phonons with their ground state (5 atoms, 338 k-points): 59 s on 16 vCPUs (Intel Xeon).", "Our DFT code, r²SCAN DFPT permittivity and Born charges with their ground state (5 atoms, 338 k-points, 10,000-point k-mesh for the field's response in a reduced basis): 39 min on 32 vCPUs (AMD EPYC).", "Together these used 21 vCPU-hours."]}}